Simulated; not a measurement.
{"formula": "VSbF2", "space_group": "C2/m", "property": "magnetic moments under pressure", "method": {"name": "r²SCAN+U+rVV10 (U = 1 eV on V), from cells of slightly less and more volume with the shape and atoms relaxed, at 0 K", "program": "dft", "known_error": "In our tests of r²SCAN on three strongly magnetic metals, the net moment's fall with pressure was within 12% of the measured one in two of them, but three times too small in YFe₂, and in 29 crystals whose d ln m/d ln V was 1 or more, another meta-GGA found no magnetic order in half, and typically differed by a factor of two in the rest."}, "notes": ["The values leave out spin–orbit coupling.", "The remaining notes are on the crystal's structure and ground state.", "r²SCAN+U+rVV10 can choose the wrong magnetic order, or give one to a crystal that really has none.", "With a U, an order of the d orbitals can distort a crystal far more than it really does."], "caution": "The crystal's structure or ground state is in some doubt; see the notes after the results.", "values": {"log_moment_slope_with_log_volume": null, "hydrostatic_bulk_modulus_GPa": null}, "structure": {"cell": {"a": 5.41, "b": 3.229, "c": 8.44, "beta": 91.14}, "sites": [["V", "2a", 0, 0, 0], ["Sb", "2c", 0, 0, 0.5], ["F", "4i", 0.3419, 0, 0.1158]], "relaxed_in": "r²SCAN+U+rVV10 (U = 1 eV on V)", "starting_structure": "a calculated one from the Alexandria database"}, "ground_state": {"method": "r²SCAN+U+rVV10", "program": "dft", "energy_above_hull_meV_per_atom": 294, "magnetic_order": "antiferromagnetic"}, "notes_on_the_results": {"notes": ["Under pressure the cell has a strain that costs next to nothing, so no slope is given.", "The remaining notes are on the crystal's structure and ground state.", "The crystal's relaxation began in space group R-3m with 4 atoms in the primitive cell, and didn't keep that symmetry.", "The crystal comes out as a metal with its U, which suits insulators: a U favours moments, and an order of charges or orbitals that would open a gap can be missed."]}, "run_times": {"this_property": ["r²SCAN+U+rVV10 relaxation in a fixed cell, 5 runs (8 atoms, 675 k-points, spin-polarised): from 19 s (1 step) to 33 s (3 steps) on 16 vCPUs (AMD EPYC), summing to 2.2 min."]}}